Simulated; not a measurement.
{"title": "Electromigration: the electrons' wind on Zr as it jumps into a vacancy of ZrSi", "method": "Plane-wave PAW DFT, at 570 eV with a Fermi–Dirac smearing of 0.1 eV and no spin–orbit coupling, in a cell of 128 sites at the cold lattice. r²SCAN relaxed this named jump's ends, from shaken starts, and its path, by a nudged elastic band of five images that also tried three routes to the side, and searched its start and top for lower electronic states. Other routes through the crystal weren't searched here. On a spline through that band, and with no further relaxation, 13 images (half of them by symmetry) gave self-consistent Hamiltonians on 4×4×4 k-points, which the program projected on s, p and d orbitals on 2×2×2. The highest energy is that of a parabola through the top three. The wind is from our own script, and not from that program. It sets each Hamiltonian into the infinite crystal, solves for the scattered waves at the Fermi level (broadened by 0.06 eV) to all orders, fills them as a current would with one relaxation time for all, and sums their work on the atom and its yielding neighbours. Between images it interpolates the Hamiltonians by a cubic, and takes more points of that wherever the force peaks. PBEsol, RPBE and LAK take the same path, scaled to each one's own volume of the crystal, and start from the same spin state. This is a jump in the bulk, whereas atoms in a thin line mostly move along its boundaries and faces. LAK's energies aren't given.", "our tests": "From cells of 64 sites to ones of 108 or 125, r²SCAN's K changed by 1 to 11% for the own atoms of Al, Cu and Mo, by 9 µΩ·cm (over half of a value near zero) for Rh's, and by 40% for Ni in NiAl. From about 100 sites to twice as many, it changed by 7% for that jump and by 4% for one of Al in CuAl2. Twice as many images changed it by 2% or less for Mn in Cu and Nb in Al3Nb, by 3 and 12 µΩ·cm (17% and nearly all, of values near zero) for Ir in IrAl and Rh in RhSi, and by 6 to 48% for Co in Cu, Rh, Ir, W and Co2Si, whose electronic state seems to switch on the way. A band of 11 images changed it by at most 5% in five crooked jumps, and twice the broadening raised Mo's by 11%. On unrelaxed jumps in PBEsol, a rough second route through the program's own linear response gave the force at the top within about 15% in Cu and Al and 35% in Mo. The single relaxation time is untested, and matters most where electrons and holes nearly cancel.", "lab check": "This method missed its lab check. Against 14 firmly measured effective charges times resistivities, nearly all in noble or simple metals, the main method had the wrong sign in 1 (sodium, whose cold cell distorted), and erred by a factor of 1.7 on average, with a wrong sign counted as tenfold. Against 14 less certain ones it had the wrong sign in 4, and the factor was 3.3. In transition metals its sign was wrong in 3 of 4. Most measurements include the direct force, and laboratories differ severalfold. We found none for Ru, Mo, Rh, Ir, W or a compound.", "host": {"formula": "ZrSi", "structure": "CrB type", "space group": "Cmcm (63)", "a, b and c in r²SCAN, Å": [3.769, 9.945, 3.76]}, "jump": {"sites": "from the Zr site to another", "length, Å": 3.38, "in units of a, b and c": [-0.5, -0.21, -0.5], "its path, in r²SCAN": "With its copies this jump leads only within layers. By itself it then carries matter only that way, so K along the jump needn't be that of the drift."}, "result": {"about": "K is the current's work over the whole jump, divided by the jump's length, the charge e and the current density. It's negative where the atom is pushed along the electrons' flow, towards the anode, and K over the metal's resistivity is the wind's part of this jump's effective charge Z*. The field's direct force isn't in it. An element's measured Z* combines all the jumps that carry it through the crystal, and a solute's also has the flow of vacancies around it.", "the wind's coefficient K, in µΩ·cm, for a current along the jump": {"r²SCAN": 172, "PBEsol": 168, "RPBE": 162, "LAK": 159}, "K with the Fermi level 0.05 eV lower and higher, in r²SCAN": [173, 161], "direction": "As calculated, with the current along the jump, the wind pushes it against the electrons' flow in each method, and their range is 8% of their mean. K's real sign may be the opposite, since this method often had the wrong sign against the few, uncertain measurements in transition metals.", "K for other currents, over the jump's length in their direction, in r²SCAN": {"along a": 334, "along b": 104, "along c": 92}, "the size of its mean force at 10 MA/cm², in r²SCAN, eV/µm": 0.17, "the highest energy over the start, with no current, eV": {"r²SCAN": 3.32, "PBEsol": 3.36, "RPBE": 3.15}, "rates": {"about": "The common logarithm of (kT/h) exp(−E/kT), per second, for this jump once the vacancy is there, with the highest energy as E. The prefactor is assumed, so it may be a power of ten or two off. In our tests, larger cells changed such barriers by up to 7%, or by up to about 2.5 powers of ten at 105 °C.", "105 °C": {"r²SCAN": -31.4, "PBEsol": -31.9, "RPBE": -29.1}, "400 °C": {"r²SCAN": -11.7, "PBEsol": -12.0, "RPBE": -10.4}}}, "along the path, in r²SCAN": {"the atom's progress along the jump at each image, Å": [-0.02, 0.2, 0.45, 0.74, 1.06, 1.38, 1.69, 2.0, 2.32, 2.64, 2.93, 3.18, 3.4], "energy at each image, eV": [0.0, 0.22, 0.84, 1.73, 2.64, 3.18, 3.32, 3.18, 2.64, 1.73, 0.84, 0.22, 0.0], "K in each stretch between images, µΩ·cm": [261, 425, 381, 122, 8, -81, -81, 8, 122, 382, 425, 261], "its nearest atoms in r²SCAN, Å": {"at the start": ["3 Si at 2.73", "2 Si at 2.74", "1 Si at 2.89", "1 Si at 2.91"], "at the top": ["2 Si at 2.50"]}, "the whole defect's resistivity, µΩ·cm per at.%": {"by our script, with Ziman's formula, along the jump": {"at the start": 53.0, "at the middle image": 96.6}, "at the start, as a mean over directions": {"by that formula": 52.9, "by the program's own solver, in r²SCAN": 56.7}}}, "series": ["The electrons' wind on the host atoms in conductors for wiring"], "structures, in r²SCAN": {"crystal": {"primitive vectors, Å": [[0.0, 0.0, -3.7602], [-3.7694, 0.0, 0.0], [-1.8847, 4.9725, 0.0]], "atoms, Å": ["Zr -1.8847 3.5296 -0.9401", "Zr -3.7694 1.4429 -2.8202", "Si -1.8847 0.7749 -0.9401", "Si -3.7694 4.1976 -2.8202"], "supercell, in primitive vectors": [[2, 1, 2], [-2, 1, 2], [-2, -3, 2]]}, "the jump's two sites, Å": [[-1.8847, 3.5296, -0.9401], [-3.7694, 1.4429, -2.8202]], "the atom and its nearest at the start, from its first site": ["Zr 0.01 0.01 0.007", "Si 1.887 0.666 1.877", "Si 1.882 0.65 -1.881", "Si -1.883 0.653 1.871", "Si -0.079 -2.729 -0.059", "Si -1.883 0.63 -1.881", "Si 1.885 2.213 -0.004", "Si -1.885 2.217 -0.018", "Zr 1.886 -2.096 1.875", "Zr -1.884 -2.093 1.881", "Zr 1.905 -2.091 -1.881", "Zr -0.003 2.878 1.873", "Zr -0.005 2.889 -1.881", "Zr 0.002 -0.002 3.761", "Zr 3.771 0.002 -0.002", "Zr 0.01 0.01 -3.768", "Zr -3.778 0.01 0.006", "Si -3.691 -2.73 -0.06", "Si -0.079 -2.729 -3.703"], "the atom and its nearest at the top, from its first site": ["Zr -0.942 -1.043 -0.94", "Si 0.177 -3.013 0.111", "Si -2.062 0.926 -1.991", "Zr -0.043 0.062 -3.782", "Zr -1.842 -2.149 1.902", "Zr 1.931 -2.133 -1.866", "Zr -3.815 0.046 -0.014", "Si -0.117 -2.665 -3.63", "Si -1.768 0.578 1.75", "Si 1.742 0.58 -1.787", "Si -3.626 -2.667 -0.093", "Si 0.009 -4.324 -1.876", "Si -1.893 2.237 -0.004", "Zr -0.028 2.877 -1.883", "Zr -1.856 -4.964 0.003", "Zr -3.795 0.004 -3.787", "Zr 1.91 -2.09 1.907", "Si -3.714 -2.752 -3.724", "Si 1.829 0.665 1.844", "Si 1.87 2.218 0.003", "Si -3.755 -4.305 -1.883"]}, "run_times": ["r²SCAN relaxation of the perfect crystal (4 atoms): 30 s on 8 vCPUs (AMD EPYC).", "r²SCAN relaxations and nudged elastic band in the DFT code, in which at least one calculation stopped for want of memory (127 atoms): 3,013 s on 16 vCPUs (Intel Xeon).", "r²SCAN relaxations and nudged elastic band in the DFT code (127 atoms): 180 s on one H100.", "r²SCAN single points along a jump, with their models in local orbitals, in the DFT code (127 atoms): 2,490 s on 32 vCPUs (AMD EPYC).", "PBEsol stresses of the perfect crystal, for its volume, in the DFT code (4 atoms): 48 s on 8 vCPUs (AMD EPYC).", "PBEsol single points along a jump, with their models in local orbitals, in the DFT code (127 atoms): 3,084 s on 32 vCPUs (Intel Xeon).", "RPBE stresses of the perfect crystal, for its volume, in the DFT code (4 atoms): 43 s on 8 vCPUs (AMD EPYC).", "RPBE single points along a jump, with their models in local orbitals, in the DFT code (127 atoms): 3,487 s on 32 vCPUs (Intel Xeon).", "LAK stresses of the perfect crystal, for its volume, in the DFT code (4 atoms): 58 s on 8 vCPUs (Intel Xeon).", "LAK single points along a jump, with their models in local orbitals, in the DFT code (127 atoms): 6,383 s on 32 vCPUs (Intel Xeon).", "r²SCAN residual resistivity in the DFT code (127 atoms): 437 s on 16 vCPUs (AMD EPYC 9R45)."]}